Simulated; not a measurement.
{"formula": "Co2Ni6Rh", "space_group": "C2/m", "property": "Bader charges", "method": {"name": "r²SCAN, with Bader's analysis of the density", "program": "our DFT code", "known_error": "In our tests on over 100 crystals, our DFT code's and VASP's mean charges of an element differed by 0.01 e in the median, and by about 0.3 e at most, in perchlorates, where our DFT code's match a calculation with all the electrons."}, "notes": ["Sites are numbered by element in the order of the structure's list, and are given only where an element's atoms differ by 0.05 e or more.", "A Bader charge is not an oxidation state: in a salt it's usually smaller, and in an alloy it also counts how the atoms share the space.", "Our own script averages the atoms' charges, and gives any maximum of the density on a bond between two like atoms of a non-metal or metalloid to those atoms.", "Electrons between the atoms, as in an electride, count as an atom's unless the density has a maximum there.", "The remaining notes are on the crystal's structure and ground state.", "r²SCAN puts the magnetic metals Cr, Fe and Co too low in energy beside many of their compounds, so one that has been made can seem unstable, most of all where that element is among its competing phases.", "r²SCAN can give a metal moments that are too large, or that the real one lacks, and can choose the wrong order."], "caution": "The crystal's structure or ground state is in some doubt; see the notes after the results.", "values": {"mean_charges_e": {"Co": 0.26, "Ni": -0.02, "Rh": -0.38}, "charges_of_unlike_sites_e": {"Ni1": -0.03, "Ni2": 0.01, "Ni3": -0.05}, "mean_basin_volumes_Å3": {"Co": 10.3, "Ni": 10.7, "Rh": 14.4}}, "structure": {"cell": {"a": 7.996, "b": 3.489, "c": 7.55, "beta": 109.51}, "sites": [["Co", "4i", 0.3289, 0, 0.7691], ["Ni", "4i", 0.0004, 0, 0.6632], ["Ni", "4i", 0.3331, 0, 0.1151], ["Ni", "4i", 0.3328, 0, 0.4467], ["Rh", "2a", 0, 0, 0]], "relaxed_in": "r²SCAN", "starting_structure": "a calculated one from the Alexandria database"}, "ground_state": {"method": "r²SCAN", "program": "our DFT code", "energy_above_hull_meV_per_atom": 18, "magnetic_order": "ferromagnetic"}, "notes_on_the_results": {"notes": ["The remaining notes are on the crystal's structure and ground state.", "The ground state leaves out spin–orbit coupling, which is strong on Rh, and can change or remove the moments, and with them the order and any gap."]}, "run_times": {"this_property": ["Our DFT code, r²SCAN single point with Bader charges (9 atoms, 980 k-points, spin-polarised): 1.7 min on 16 vCPUs (AMD EPYC)."]}}